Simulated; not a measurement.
{"formula": "Y2RhPt9", "space_group": "P4/mmm", "property": "magnetocrystalline anisotropy and orbital moments", "method": {"name": "r²SCAN with spin–orbit coupling, in the projected form, by second variation, summed by tetrahedra", "program": "dft", "known_error": "On 20 ferromagnetic metals in our tests, given their measured structures and orders, it had the measured easy direction for 16 and the anisotropy constant within a factor of two for 10, but another order can reverse its sign. r²SCAN has no unique form for spins that can tilt. On 60 random magnets with small cells, in the DFT code but with smearing, older PAW data and coarser k-meshes, the spin–orbit part in its multicollinear form, which we trust less, differed from the projected form's by a median of 21%, and had the other sign for 6. In the projected form, second variation came within 10% of self-consistent runs for 56 of the 58 of those that had both."}, "notes": ["With so heavy an element, second variation can be a third off a self-consistent result.", "The anisotropy is for 0 K, and includes the dipolar energy. We haven't tested the orbital moments against measurements.", "An element's sites are numbered as they come in the structure.", "The remaining notes are on the crystal's structure and ground state.", "The magnetic orders were compared without spin–orbit coupling, which is strong on Rh, and can change which is lowest.", "r²SCAN can give a metal moments that are too large, or that the real one lacks, and can choose the wrong order."], "values": {"anisotropy_constant_MJ_per_m3": -2.47, "anisotropy_energy_meV_per_magnetic_atom": -3.1, "easy_plane_at_right_angles_to": "c", "direction_is_clear_of_the_k_point_error": true, "spin_magnetisation_T": 0.17, "orbital_moments_μB": {"spins along c": {"Rh": 0.029, "Pt1": 0.102, "Pt2": 0.007, "Pt3": 0.013, "Pt4": 0.08}, "spins along a": {"Rh": 0.105, "Pt1": 0.087, "Pt2": 0.01, "Pt3": 0.014, "Pt4": 0.063}}}, "structure": {"cell": {"a": 4.033, "c": 12.185}, "sites": [["Y", "2g", 0, 0, 0.3299], ["Rh", "1a", 0, 0, 0], ["Pt", "1c", 0.5, 0.5, 0], ["Pt", "2e", 0, 0.5, 0.5], ["Pt", "2h", 0.5, 0.5, 0.3281], ["Pt", "4i", 0, 0.5, 0.1559]], "relaxed_in": "r²SCAN", "starting_structure": "a calculated one from the Alexandria database"}, "ground_state": {"method": "r²SCAN", "program": "dft", "energy_above_hull_meV_per_atom": 61, "magnetic_order": "ferromagnetic"}, "notes_on_the_results": {"notes": ["Spin–orbit coupling is added to the collinear state by second variation. In r²SCAN the spin moments within atomic spheres are Rh 1.22, Pt1 0.38, Pt2 0.04, Pt3 0.07, Pt4 0.29 μB. The magnetic atoms are taken to be those of Rh.", "The spins lie in the plane at right angles to c. Along c they cost 3.05 meV per magnetic atom more, so K = −2.47 MJ/m³, to within about 0.11 from the k-points and how they are summed.", "In meV per magnetic atom, the energy along a less that along c is made of −3.22 from spin–orbit coupling in second variation with smearing, +0.18 from removing the smearing and −0.01 from the dipolar fields between the atoms (without a sample's shape). Half the change in each element's spin–orbit energy is Y −0.09, Rh −0.57, Pt −2.92. That splits what two elements cause together equally between them, and would add up to the first part if second order were exact.", "Orbital moments are means over a site's atoms, projected on orthogonalised (Löwdin) atomic orbitals, in second variation, and positive where parallel to the atom's spin.", "The anisotropy field 2|K|/M would be 36.7 T, but no field, magnetic hardness or energy product is given as a value where μ₀M is under 0.2 T.", "The dipolar part is summed over the spin density of the run without spin–orbit coupling. It leaves out each atom's field on itself, taking an atom to be all the points that lie nearest to it.", "In its projected form, r²SCAN sees the spin density only along the direction that is being tested, so a tilt of the spins away from that direction has no exchange field.", "The moments in this calculation differ from the ground state's by up to 0.10 μB, so it may be in another electronic state, with another anisotropy.", "The finest k-mesh has 6,561 points. The directions' energies are summed on it by tetrahedra, which have no smearing but converge more slowly with the k-mesh. The density, the spin and orbital moments and the elements' shares have a Gaussian smearing of 0.1 eV. The PAW data and the cutoff, of 627 eV, are the defaults of the DFT code."]}, "run_times": {"this_property": ["r²SCAN single point (12 atoms, 243 k-points, spin-polarised): 35 s on 4 vCPUs (Intel Xeon).", "NumPy and SciPy, dipolar sum over the spin density: 8 s on 4 vCPUs (Intel Xeon).", "r²SCAN single point with force-theorem magnetic anisotropy, continued from the converged state, 2 runs (12 atoms, 243 k-points, spin-polarised): 14 min (1,944-point k-mesh for the non-self-consistent bands) and 22 min (6,561-point k-mesh for the non-self-consistent bands) on 4 vCPUs (Intel Xeon).", "Together these used 2.4 vCPU-hours."]}}